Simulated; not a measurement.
{"formula": "MoSeS", "space_group": "R3m", "property": "Raman spectrum", "method": {"name": "harmonic modes at Γ, from force constants by displacements in r²SCAN+rVV10, and Born charges and Raman tensors by perturbation theory in r²SCAN, with Placzek's formula for a powder's areas at 532 nm and 300 K, off resonance", "program": "The DFT code, with our own scripts for the modes, their symmetries and their areas", "known_error": "In our tests on 40 insulators, half of 110 measured Raman lines were met within 1.4%, and nine in ten within 7%; the line of largest area was the one that is measured strongest in 8 of 10 crystals (whose spectra we took from memory), and no efficiency was set against a measured one."}, "notes": ["Strongest means of largest area. Widths aren't calculated, and a narrow line may stand taller.", "Only a few kinds of bond are examined in naming a mode's motion, so it may also stretch others.", "Polar modes are given at their transverse frequencies, with only the Raman area that is scattered within about 15 cm⁻¹ of those. Their longitudinal and oblique waves scatter at other frequencies, and are left out of the lines, the total and the shares.", "Stability away from Γ wasn't calculated."], "caution": "Some of these results are doubtful; see the notes after them.", "structure": {"cell": {"a": 3.24, "c": 19.014}, "sites": [["Mo", "3a", 0, 0, 0], ["Se", "3a", 0, 0, 0.4223], ["S", "3a", 0, 0, 0.2534]], "relaxed_in": "r²SCAN+rVV10", "starting_structure": "a calculated one from the Open Quantum Materials Database"}, "values": {"lines_allowed_by_symmetry": 4, "strongest_line_cm-1": 296, "strongest_line_percent_of_area": 67, "strongest_line_efficiency_1e-9_per_cm_per_sr": 3700, "total_efficiency_1e-9_per_cm_per_sr": 5500, "lines": [{"frequency_cm-1": 209, "symmetry": "E", "area_percent_of_strongest": 6, "kinetic_energy_and_motion": "Se 58%, S 27%, Mo 15%"}, {"frequency_cm-1": 296, "symmetry": "A1", "area_percent_of_strongest": 100, "kinetic_energy_and_motion": "Se 61%, Mo 22%, S 18%; stretches Mo–Se"}, {"frequency_cm-1": 353, "symmetry": "E", "area_percent_of_strongest": 37, "kinetic_energy_and_motion": "S 58%, Mo 38%; stretches Mo–S"}, {"frequency_cm-1": 442, "symmetry": "A1", "area_percent_of_strongest": 6, "kinetic_energy_and_motion": "S 67%, Mo 32%; stretches Mo–S"}], "optical_modes_by_where_symmetry_allows_them": {"Raman and infrared": "2A1 + 2E"}, "mean_electronic_permittivity": 12.62}, "ground_state": {"method": "r²SCAN+rVV10", "program": "dft", "energy_above_hull_meV_per_atom": 7, "magnetic_order": "none"}, "notes_on_the_results": {"notes": ["In the vibration at 296 cm⁻¹, with the largest move of an atom taken as 0.1 Å, the first-order changes of length include +0.02 Å for Mo–S (2.41 Å long) and +0.10 Å for Mo–Se (2.52 Å long).", "With a least direct gap of only 1.68 eV in r²SCAN+rVV10, the Raman strengths are rough, and in our test a gap of 1.2 eV gave ZnO the wrong strongest line. They grow fast as a gap narrows, so any error in the gap shows in them, and a laser of 2.33 eV that is near the real gap, or above it, gives other strengths, by resonance.", "The remaining notes are on the crystal's structure and ground state.", "At its size, the gap in r²SCAN+rVV10 is typically 20 to 40% too narrow, by our tests, and can be under half the real one."]}, "run_times": {"this_property": ["r²SCAN+rVV10 finite-difference Γ-point phonons with their ground state (3 atoms, 338 k-points): 30 s on 4 vCPUs (AMD EPYC).", "r²SCAN DFPT permittivity and Born charges with their ground state (3 atoms, 338 k-points, further k-points of its own for the field's response): 17 s on 4 vCPUs (AMD EPYC).", "r²SCAN DFPT Raman tensors and χ⁽²⁾ with their ground state (3 atoms, 7×7×7 k-mesh, 9×9×9 k-mesh for the density and further k-points of its own for the field's response): 43 s on 16 vCPUs (AMD EPYC).", "Together these used 15 vCPU-minutes."]}}